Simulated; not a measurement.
{"formula": "AgZn6Ga", "space_group": "R-3", "property": "plasma frequency and Fermi velocity", "method": {"name": "r²SCAN", "program": "The DFT code and BoltzTraP2 26.3.1", "known_error": "In our tests on 28 metals, its plasma frequencies missed the measured ones by 13% in the median and were mostly too high, most of all in the magnets Fe and FeSn, at 1.7 and 2.6 times the measured."}, "notes": ["BoltzTraP2 interpolated the bands from 7255 irreducible k-points. The sums over the Fermi surface are at 300 K, without spin–orbit coupling. The plasma frequency is Drude's, unscreened. All electrons are taken to have one mean free path λ, which isn't calculated. Correlations that make electrons heavier are left out."], "structure": {"cell": {"a": 7.337, "c": 7.805}, "sites": [["Ag", "3a", 0, 0, 0], ["Zn", "18f", 0.0023, 0.29, 0.2465], ["Ga", "3b", 0, 0, 0.5]], "relaxed_in": "r²SCAN", "starting_structure": "a calculated one from the Alexandria database"}, "values": {"plasma_frequency_eV": 6.84, "rms_fermi_velocity_1e5_m_per_s": 10.7, "resistivity_times_mean_free_path_1e-16_ohm_m2": 12.0, "lowest_plasma_frequency_eV": 6.7, "highest_plasma_frequency_eV": 7.1, "resistivity_times_mean_free_path_along_best_axis_1e-16_ohm_m2": 11.1, "resistivity_times_mean_free_path_along_worst_axis_1e-16_ohm_m2": 12.5}, "ground_state": {"method": "r²SCAN", "program": "dft", "energy_above_hull_meV_per_atom": 55, "magnetic_order": "none"}, "notes_on_the_results": {"notes": ["The plasma frequency is 6.70 eV in the ab plane and 7.10 along c, with a root mean square of 6.84. On their own k-mesh, these sums have 0.24 states per eV and atom at the Fermi level.", "The resistivity times λ is 12.5 × 10⁻¹⁶ Ω m² in the ab plane and 11.1 along c, with a harmonic mean of 12.0.", "The remaining notes are on the crystal's structure and ground state.", "The crystal's relaxation began in space group P-1 with 8 atoms in the primitive cell, and ended within 0.03 Å of the higher symmetry of space group R-3."]}, "run_times": {"this_property": ["r²SCAN single point with band energies, 14 runs (8 atoms, 392 k-points): from 12 s (bands at 344 k-points) to 23 s (bands at 1,210 k-points) on 16 vCPUs (AMD EPYC), summing to 4.2 min.", "BoltzTraP2, band interpolation and Boltzmann transport, 3 runs (8 atoms, 4 bands): from 8 s (344 irreducible k-points) to 34 s (2,550 irreducible k-points) on 4 vCPUs (AMD EPYC), summing to 51 s.", "BoltzTraP2, band interpolation and Boltzmann transport (8 atoms, 4 bands, 7,255 irreducible k-points): 2.1 min on 32 vCPUs (AMD EPYC).", "Together these used 2.3 vCPU-hours."]}}